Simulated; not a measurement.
{"formula": "Bi2GeO5", "space_group": "Pnma", "property": "large polarons", "method": {"name": "r²SCAN, by Fröhlich's model and Feynman's solution of it, from the band masses, the Born charges and the vibrations at Γ", "program": "dft", "known_error": "In our tests on six simple semiconductors and halides, the electrons' coupling lay within 20% of the value that follows from measurements in five (listed by Devreese, arXiv:cond-mat/0004497) and was half of it in CuCl (whose measured phonon we took from memory), and holes, edges of d or f bands and compounds of Pb, Bi or Po weren't tested."}, "notes": ["Spin–orbit coupling is left out. Where an edge is made of the levels of Bi, other than s levels, it can change that carrier's mass severalfold, and the other values change with the mass.", "Masses are in electron masses, at the polar phonons' energy from each band edge, and α is the Fröhlich coupling. The model leaves out short-range forces, which can trap a carrier whatever its α.", "Here k is in the reciprocal vectors of the cell that is given.", "The remaining notes are on the crystal's structure and ground state.", "A real form can lie above another if it is made at high pressure or temperature. DFT can also misrank two forms, as r²SCAN puts rutile above anatase, and hcp Co above bcc.", "With spin–orbit coupling a gap in r²SCAN is usually too narrow, so it needn't be nearer the real one than the gap without."], "caution": "Some of these results are doubtful; see the notes after them.", "values": {"electron_frohlich_coupling": 2.39, "electron_polaron_binding_meV": 126, "electron_polaron_mass_m_e": 1.0, "hole_frohlich_coupling": 4.23, "hole_polaron_binding_meV": 224, "hole_polaron_mass_m_e": null, "mean_longitudinal_polar_phonon_meV": 52}, "structure": {"cell": {"a": 11.172, "b": 3.924, "c": 10.954}, "sites": [["Bi", "4c", 0.0678, 0.25, 0.2123], ["Bi", "4c", 0.1425, 0.25, 0.5448], ["Ge", "4c", 0.2124, 0.25, 0.8569], ["O", "4c", 0.0091, 0.25, 0.3963], ["O", "4c", 0.0636, 0.25, 0.8098], ["O", "4c", 0.2549, 0.25, 0.0148], ["O", "4c", 0.2611, 0.25, 0.369], ["O", "4c", 0.3199, 0.25, 0.7363]], "relaxed_in": "r²SCAN", "starting_structure": "a calculated one from the Materials Project"}, "ground_state": {"method": "r²SCAN", "program": "dft", "energy_above_hull_meV_per_atom": 52, "magnetic_order": "none"}, "notes_on_the_results": {"notes": ["ε∞ is 4.77 and ε₀ is 39.0, and 1/ε∞ − 1/ε₀, as a mean over directions, is 0.177. The longitudinal polar modes that screen most lie between 27 and 90 meV. One mean stands for them only roughly.", "Electrons, at Γ: the conductivity mass is 0.61, and α uses ⟨√m⟩² = 0.64. Summed over the polar modes, α is 2.39, and with a mean phonon of 51 meV the length √(ħ/2mω) is 10.9 Å. The polaron is bound by 126 meV, and its mass is 1.0. By direction and band, the masses run from about 0.34 to 1.1 or more, so one mass stands for them only roughly.", "Holes, at the zone-boundary point k = (0, 0.5, 0): the conductivity mass is 1.3, and α uses ⟨√m⟩² = 2.0, over 2 bands. Summed over the polar modes, α is 4.23, and with a mean phonon of 50 meV the length √(ħ/2mω) is 6.2 Å. The polaron is bound by 224 meV, and its mass is 11. With the band's anisotropy, the coupling is taken to add to the polaron's mass as α = 6.29 would in a round band. The bands' mixing, which is left out, would make the polaron heavier. By direction and band, the masses run from about 0.37 to 46 or more, so one mass stands for them only roughly. The polaron's mass counts as no value, since at so strong a coupling it rises steeply with any error in α, and the carrier may trap itself.", "The remaining notes are on the crystal's structure and ground state.", "Another structure of this formula, one from the Materials Project in space group Cmc2_1, lies 44 meV per atom below the crystal.", "The ground state's band edges weren't searched for again with spin–orbit coupling, so its gap with that may be too wide.", "Without spin–orbit coupling, a wide gap in r²SCAN of an oxide of Bi is typically within about 10% of the measured edge of absorption."]}, "run_times": {"this_property": ["r²SCAN DFPT Γ-point phonons, permittivity and Born charges with their ground state (32 atoms, 20 k-points, further k-points of its own for the field's response): 4.3 min on 16 vCPUs (Intel Xeon).", "r²SCAN single point with band energies, 2 runs (32 atoms, 20 k-points, bands at 56 k-points): 18 to 21 s each on 16 vCPUs (AMD EPYC).", "Together these used 79 vCPU-minutes."]}}